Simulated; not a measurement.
{"formula": "La8InAl7O24", "space_group": "Pm-3m", "property": "spin–orbit splittings at the band edges", "method": {"name": "r²SCAN with spin–orbit coupling", "program": "dft", "known_error": "In our tests on 11 semiconductors with no atom heavier than tellurium, r²SCAN's split-off energies were typically 5% under the measured ones (in Carrier and Wei, arXiv:cond-mat/0403409), while its gaps are usually too narrow, and its spin splittings have had only one test against measurement (Sakano et al., arXiv:1205.3005)."}, "notes": ["The bands, and so the gap, were made self-consistent with spin–orbit coupling, with no atom moved.", "The crystal has an inversion, which with time reversal keeps every level twofold, so no band's spins are split.", "But for a few atoms, the crystal's cell is nearly 8 copies of a smaller one. The smaller cell's bands and phonon branches are folded into this one's zone, so a gap may be direct, or a state or mode lie at Γ, only by that folding.", "The remaining notes are on the crystal's structure and ground state.", "The gap in r²SCAN is typically 20 to 30% too narrow, by our tests."], "structure": {"cell": {"a": 7.663}, "sites": [["La", "8g", 0.2528, 0.2528, 0.2528], ["In", "1a", 0, 0, 0], ["Al", "1b", 0.5, 0.5, 0.5], ["Al", "3c", 0, 0.5, 0.5], ["Al", "3d", 0.5, 0, 0], ["O", "6e", 0.2667, 0, 0], ["O", "6f", 0.2517, 0.5, 0.5], ["O", "12h", 0.2527, 0.5, 0]], "relaxed_in": "r²SCAN", "starting_structure": "a calculated one from the Materials Project"}, "values": {"r²SCAN_gap_without_the_coupling_eV": 3.84, "r²SCAN_gap_with_the_coupling_eV": 3.84, "valence_top_at": "Γ", "conduction_bottom_at": "Γ", "valence_spin_splitting_meV": 0, "valence_spin_splitting_coefficient_α_eV_Å": 0, "conduction_spin_splitting_meV": 0, "conduction_spin_splitting_coefficient_α_eV_Å": 0}, "ground_state": {"method": "r²SCAN", "program": "dft", "energy_above_hull_meV_per_atom": 47, "magnetic_order": "none"}, "notes_on_the_results": {"notes": ["Without the coupling, the valence edge at Γ is a threefold level. With it, the second pair of levels there lies under 1 meV lower than the first, and the third 10 meV lower. The closest fit to one threefold level has a split-off energy of 10 meV. That doesn't count as a value, since without the coupling another level lies only 127 meV beyond it, and may be among those pairs.", "Without the coupling, the conduction edge isn't a threefold level that lies clear of the other bands, so it gets no split-off energy."]}, "run_times": {"this_property": ["r²SCAN+SOC single point with band energies (40 atoms, 3×3×3 k-mesh, with a search for the band edges over many further k-points): 20 s on 16 vCPUs (AMD EPYC)."]}}